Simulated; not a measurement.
{"formula": "Pd9Bi2Sb", "space_group": "P4/mmm", "property": "Mössbauer parameters", "of": {"nucleus": "121Sb"}, "method": {"name": "r²SCAN", "program": "dft", "known_error": "In our tests its isomer shifts missed 16 measured ones by 0.5 mm/s on average, and its quadrupole couplings missed 83 measured ones of various elements, three of them Sb's, by 10% in the median."}, "notes": ["The parameters are for atoms at rest. Velocities are for the γ ray of 37.13 keV. The coupling is eQVzz, for the ground level's tabulated quadrupole moment Q of −543 mb (Stone, IAEA, INDC(NDS)-0833, 2021).", "The isomer shift is against InSb, from the density at the nucleus by a straight line that is fitted to the measured shifts of 16 sites. In our tests that line put InSb itself at +0.47 mm/s, and not at zero. How well it ranks similar crystals hasn't been tested.", "Spin–orbit coupling is left out, which can move the gradients at and beside Bi and Sb. In our tests it moved some heavy elements' by next to nothing, and Bi's in Bi₂Se₃ by over half."], "caution": "Some of these results are doubtful; see the notes after them.", "values": {"sites": {"Sb": {"isomer_shift_mm_per_s": 0.75, "quadrupole_coupling_mm_per_s": 0.35, "Vzz_1e21_V_per_m2": -0.8, "asymmetry": 0, "Vzz_axis": "along c"}}}, "structure": {"cell": {"a": 4.081, "c": 12.211}, "sites": [["Pd", "1a", 0, 0, 0], ["Pd", "2e", 0, 0.5, 0.5], ["Pd", "2g", 0, 0, 0.3295], ["Pd", "4i", 0, 0.5, 0.1591], ["Bi", "2h", 0.5, 0.5, 0.3309], ["Sb", "1c", 0.5, 0.5, 0]], "relaxed_in": "r²SCAN", "starting_structure": "a calculated one from the Alexandria database"}, "ground_state": {"method": "r²SCAN", "program": "dft", "energy_above_hull_meV_per_atom": 46, "magnetic_order": "none"}, "notes_on_the_results": {"notes": ["At Sb, a coarser mesh of k-points changes the quadrupole coupling by 0.07 mm/s.", "By Löwdin's projections, Sb's valence shell holds 1.61 s and 3.14 p electrons, of which the p orbital along the axis of Vzz holds 1.05 electrons, and the two across it 1.05 each on average. These counts move charge from anions to cations, so they compare only between sites with like neighbours, and to about 0.03 electron. In our tests an imbalance of under 0.2 electron followed the gradient poorly. In a few test crystals an s electron was worth about −19 mm/s of shift, and a p electron +1."]}, "run_times": {"this_property": ["r²SCAN single point with electric field gradients (12 atoms, 968 k-points): 14 s on 16 vCPUs (AMD EPYC).", "r²SCAN single point with electric field gradients (12 atoms, 432 k-points): 37 s on 4 vCPUs (Intel Xeon).", "r²SCAN single point (12 atoms, 432 k-points): 52 s on 4 vCPUs (Intel Xeon).", "Together these used 9.7 vCPU-minutes."]}}